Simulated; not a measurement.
{"series": "interstitial O in a stack of orthorhombic HfO₂(100) on amorphous SiO₂, by its depth at interface 1, orthorhombic HfO₂(100) under amorphous SiO₂", "what_changes": "its depth, and with it the local bonds and strain, and the potential of any built-in field, which in a glass is an accident of this small cell", "about": "These values are gathered from the members' own records, and the series may have further members that aren't given here. A pair of members is compared in the methods that have both. The methods disagree on it if two put it in opposite orders, each by more than any stated margin, and it's otherwise too close to tell if one is within that margin. Signs are counted likewise. A percentage is null where the mean size is within the margin. Agreement between methods doesn't show that they're right.", "quantities": [{"quantity": "the formation energy of charge 0, in eV, with atoms exchanged with their elements", "methods_and_checks": ["Plane-wave PAW DFT, with waves that fade out about a cutoff of 510 eV and end at 561, the one k-point (¼, ¼, ¼) and 0.01 eV of Gaussian smearing. The meta-GGA r²SCAN and the screened hybrid HSE06 each relaxed all the atoms, at a fixed lattice. Each cell is a periodic stack of 200 to 350 atoms or so, and a charge's images are corrected for in a model of layered dielectrics. Each charge has the lowest form that a search found near that site with the charge kept at the defect. Where a level lies outside the stack's gap, one of its charges is only metastable, and may lie several eV over a form that gives its carrier to the bands. A layer's band edges are calculated apart, in the same functional on a k-mesh, and lined up by the potential at its inner atoms. They are the bulk material's, and lack a thin layer's confinement, though a monolayer's are those of the lone sheet. A crystal's have r²SCAN's shift from spin–orbit coupling, which nothing else has, and a glass's lie in the tails of its bands. Against 10 measured levels of dangling bonds at Si and SiC under SiO₂, HSE06 was 0.58 eV off on average (28% of the gap). That failed our check, as it did no better between like cases than predicting no change. On Si its +1/0 levels were on average 0.31 eV too low (28%), and its 0/−1 levels 0.13 eV too high (12%). On SiC those of a C adatom over a second-layer C, which may not be the measured centre, were 2.01 eV too high (62%). Against 46 measured levels of main-group defects in bulk crystals, placed in the middle of such stacks' channels, HSE06 gave a value for 43, and was 0.13 eV off on average (7% of the gap). That missed our marks, but beat predicting no change between like cases. Against 24 measured levels of transition metals placed likewise, HSE06 was 0.18 eV off on average (13% of the gap). That passed our check. Against 9 measured levels in insulators, which are less surely assigned, HSE06 gave a value for 7, and was 0.54 eV off on average (8% of the insulator's calculated gap), mostly too low. That missed our marks, but beat predicting no change between like cases. Against 36 measured valence offsets at insulators, HSE06 was 0.73 eV off on average (36% of their size), mostly too low. That missed our marks, but beat predicting no change between like cases. HSE06's isotropic hyperfine couplings were a median of 22% from 9 measured ones. That missed our marks, but beat predicting no change between like cases."], "members": [{"member": "5.6 Å into the orthorhombic HfO₂ from interface 2, orthorhombic HfO₂(100) over amorphous SiO₂ (started beside O57)", "HSE06": 1.71, "HISS": 1.7, "r²SCAN": 1.51}, {"member": "0.1 Å into the orthorhombic HfO₂ from interface 1, orthorhombic HfO₂(100) under amorphous SiO₂ (started beside O98)", "note": "In HSE06's charge +1 and 0 the added atom has displaced one of the stack's own, which leaves O98 or O243 as the interstitial. ", "HSE06": 1.11, "HISS": 1.09, "r²SCAN": 0.95}, {"member": "0.1 Å into the orthorhombic HfO₂ from interface 1, orthorhombic HfO₂(100) under amorphous SiO₂ (started beside O121)", "HSE06": 0.94, "HISS": 0.85, "r²SCAN": 0.87}, {"member": "0.5 Å into the amorphous SiO₂ from interface 1, orthorhombic HfO₂(100) under amorphous SiO₂ (started beside O233)"}, {"member": "1.2 Å into the amorphous SiO₂ from interface 1, orthorhombic HfO₂(100) under amorphous SiO₂ (started beside O145)", "note": "In HSE06 these atoms have left their sites in the clean stack, by up to 2.4 Å: in charge +2 and +1, O147. The energies and levels of such a charge include that rearrangement. In charge +2 the atoms ended in different forms in HSE06 and r²SCAN, so part of their difference is one of structure. In HSE06's charge +2 and +1 the added atom has pushed one of the stack's own over 2 Å away. The place given is the added atom's, and the trap may lie several Å from it. In HSE06's charge −2 the atoms that have moved or rebonded reach nearly or right across the cell, so that form may need its own periodic images. ", "HSE06": 0.95, "HISS": 0.92, "r²SCAN": 0.83}, {"member": "1.3 Å into the amorphous SiO₂ from interface 1, orthorhombic HfO₂(100) under amorphous SiO₂ (started beside O254)", "HSE06": 0.94, "HISS": 0.85, "r²SCAN": 0.87}, {"member": "4.8 Å into the amorphous SiO₂ from interface 1, orthorhombic HfO₂(100) under amorphous SiO₂ (started beside O149)", "note": "Its own record counts from the other face of orthorhombic HfO₂, whose edge differs by +0.06 eV in HSE06. In charge −1 the atoms ended in different forms in HSE06 and r²SCAN, so part of their difference is one of structure. In HSE06's charge 0, −1 and −2 the added atom has displaced one of the stack's own, which leaves O224 or O140 as the interstitial. ", "HSE06": 1.88, "HISS": 1.88, "r²SCAN": 1.8}]}, {"quantity": "the level 0/−1, in eV over the valence edge of orthorhombic HfO₂", "methods_and_checks": ["Plane-wave PAW DFT, with waves that fade out about a cutoff of 510 eV and end at 561, the one k-point (¼, ¼, ¼) and 0.01 eV of Gaussian smearing. The meta-GGA r²SCAN and the screened hybrid HSE06 each relaxed all the atoms, at a fixed lattice. Each cell is a periodic stack of 200 to 350 atoms or so, and a charge's images are corrected for in a model of layered dielectrics. Each charge has the lowest form that a search found near that site with the charge kept at the defect. Where a level lies outside the stack's gap, one of its charges is only metastable, and may lie several eV over a form that gives its carrier to the bands. A layer's band edges are calculated apart, in the same functional on a k-mesh, and lined up by the potential at its inner atoms. They are the bulk material's, and lack a thin layer's confinement, though a monolayer's are those of the lone sheet. A crystal's have r²SCAN's shift from spin–orbit coupling, which nothing else has, and a glass's lie in the tails of its bands. Against 10 measured levels of dangling bonds at Si and SiC under SiO₂, HSE06 was 0.58 eV off on average (28% of the gap). That failed our check, as it did no better between like cases than predicting no change. On Si its +1/0 levels were on average 0.31 eV too low (28%), and its 0/−1 levels 0.13 eV too high (12%). On SiC those of a C adatom over a second-layer C, which may not be the measured centre, were 2.01 eV too high (62%). Against 46 measured levels of main-group defects in bulk crystals, placed in the middle of such stacks' channels, HSE06 gave a value for 43, and was 0.13 eV off on average (7% of the gap). That missed our marks, but beat predicting no change between like cases. Against 24 measured levels of transition metals placed likewise, HSE06 was 0.18 eV off on average (13% of the gap). That passed our check. Against 9 measured levels in insulators, which are less surely assigned, HSE06 gave a value for 7, and was 0.54 eV off on average (8% of the insulator's calculated gap), mostly too low. That missed our marks, but beat predicting no change between like cases. Against 36 measured valence offsets at insulators, HSE06 was 0.73 eV off on average (36% of their size), mostly too low. That missed our marks, but beat predicting no change between like cases. HSE06's isotropic hyperfine couplings were a median of 22% from 9 measured ones. That missed our marks, but beat predicting no change between like cases."], "members": [{"member": "in charge 0, 5.6 Å into the orthorhombic HfO₂ from interface 2, orthorhombic HfO₂(100) over amorphous SiO₂; in charge −1, 5.8 Å into the orthorhombic HfO₂ from interface 2, orthorhombic HfO₂(100) over amorphous SiO₂ (started beside O57)", "note": "In HSE06 these two charges are never the lowest together.", "HSE06": 2.9, "HISS": 3.59, "TASK": 2.05, "r²SCAN": 1.87}, {"member": "in charge 0, 0.1 Å into the orthorhombic HfO₂ from interface 1, orthorhombic HfO₂(100) under amorphous SiO₂; in charge −1, 4.6 Å into the orthorhombic HfO₂ from interface 1, orthorhombic HfO₂(100) under amorphous SiO₂ (started beside O98)", "note": "In HSE06 these two charges are never the lowest together. In HSE06's charge +1 and 0 the added atom has displaced one of the stack's own, which leaves O98 or O243 as the interstitial. "}, {"member": "in charge 0, 0.1 Å into the orthorhombic HfO₂ from interface 1, orthorhombic HfO₂(100) under amorphous SiO₂; in charge −1, 0.5 Å into the amorphous SiO₂ from interface 1, orthorhombic HfO₂(100) under amorphous SiO₂ (started beside O121)", "note": "In HSE06 these two charges are never the lowest together.", "HSE06": 2.81, "TASK": 1.74, "r²SCAN": 1.73}, {"member": "in charge 0, 0.5 Å into the amorphous SiO₂ from interface 1, orthorhombic HfO₂(100) under amorphous SiO₂; in charge −1, 0.5 Å into the amorphous SiO₂ from interface 1, orthorhombic HfO₂(100) under amorphous SiO₂ (started beside O233)", "note": "In HSE06 these two charges are never the lowest together.", "HSE06": 2.47, "HISS": 3.05, "TASK": 1.74, "r²SCAN": 1.46}, {"member": "in charge 0, 1.3 Å into the amorphous SiO₂ from interface 1, orthorhombic HfO₂(100) under amorphous SiO₂; in charge −1, 0.5 Å into the amorphous SiO₂ from interface 1, orthorhombic HfO₂(100) under amorphous SiO₂ (started beside O254)", "note": "In HSE06 these two charges are never the lowest together.", "HSE06": 2.81, "TASK": 1.73, "r²SCAN": 1.73}, {"member": "in charge 0, 1.2 Å into the amorphous SiO₂ from interface 1, orthorhombic HfO₂(100) under amorphous SiO₂; in charge −1, 2.2 Å into the amorphous SiO₂ from interface 1, orthorhombic HfO₂(100) under amorphous SiO₂ (started beside O145)", "note": "In HSE06 these two charges are never the lowest together. In HSE06 these atoms have left their sites in the clean stack, by up to 2.4 Å: in charge +2 and +1, O147. The energies and levels of such a charge include that rearrangement. In charge +2 the atoms ended in different forms in HSE06 and r²SCAN, so part of their difference is one of structure. In HSE06's charge +2 and +1 the added atom has pushed one of the stack's own over 2 Å away. The place given is the added atom's, and the trap may lie several Å from it. In HSE06's charge −2 the atoms that have moved or rebonded reach nearly or right across the cell, so that form may need its own periodic images. ", "HSE06": 2.74, "HISS": 3.27, "TASK": 1.8, "r²SCAN": 1.83}, {"member": "in charge 0, 4.8 Å into the amorphous SiO₂ from interface 1, orthorhombic HfO₂(100) under amorphous SiO₂; in charge −1, 1.8 Å into the amorphous SiO₂ from interface 2, orthorhombic HfO₂(100) over amorphous SiO₂ (started beside O149)", "note": "In HSE06 these two charges are never the lowest together. Its own record counts from the other face of orthorhombic HfO₂, whose edge differs by +0.06 eV in HSE06. In charge −1 the atoms ended in different forms in HSE06 and r²SCAN, so part of their difference is one of structure. In HSE06's charge 0, −1 and −2 the added atom has displaced one of the stack's own, which leaves O224 or O140 as the interstitial. ", "HSE06": 3.26, "HISS": 3.92, "TASK": 2.21, "r²SCAN": 2.27}]}, {"quantity": "the level 0/−2, in eV over the valence edge of orthorhombic HfO₂", "methods_and_checks": ["Plane-wave PAW DFT, with waves that fade out about a cutoff of 510 eV and end at 561, the one k-point (¼, ¼, ¼) and 0.01 eV of Gaussian smearing. The meta-GGA r²SCAN and the screened hybrid HSE06 each relaxed all the atoms, at a fixed lattice. Each cell is a periodic stack of 200 to 350 atoms or so, and a charge's images are corrected for in a model of layered dielectrics. Each charge has the lowest form that a search found near that site with the charge kept at the defect. Where a level lies outside the stack's gap, one of its charges is only metastable, and may lie several eV over a form that gives its carrier to the bands. A layer's band edges are calculated apart, in the same functional on a k-mesh, and lined up by the potential at its inner atoms. They are the bulk material's, and lack a thin layer's confinement, though a monolayer's are those of the lone sheet. A crystal's have r²SCAN's shift from spin–orbit coupling, which nothing else has, and a glass's lie in the tails of its bands. Against 10 measured levels of dangling bonds at Si and SiC under SiO₂, HSE06 was 0.58 eV off on average (28% of the gap). That failed our check, as it did no better between like cases than predicting no change. On Si its +1/0 levels were on average 0.31 eV too low (28%), and its 0/−1 levels 0.13 eV too high (12%). On SiC those of a C adatom over a second-layer C, which may not be the measured centre, were 2.01 eV too high (62%). Against 46 measured levels of main-group defects in bulk crystals, placed in the middle of such stacks' channels, HSE06 gave a value for 43, and was 0.13 eV off on average (7% of the gap). That missed our marks, but beat predicting no change between like cases. Against 24 measured levels of transition metals placed likewise, HSE06 was 0.18 eV off on average (13% of the gap). That passed our check. Against 9 measured levels in insulators, which are less surely assigned, HSE06 gave a value for 7, and was 0.54 eV off on average (8% of the insulator's calculated gap), mostly too low. That missed our marks, but beat predicting no change between like cases. Against 36 measured valence offsets at insulators, HSE06 was 0.73 eV off on average (36% of their size), mostly too low. That missed our marks, but beat predicting no change between like cases. HSE06's isotropic hyperfine couplings were a median of 22% from 9 measured ones. That missed our marks, but beat predicting no change between like cases."], "members": [{"member": "in charge 0, 5.6 Å into the orthorhombic HfO₂ from interface 2, orthorhombic HfO₂(100) over amorphous SiO₂; in charge −2, 5.9 Å into the orthorhombic HfO₂ from interface 2, orthorhombic HfO₂(100) over amorphous SiO₂ (started beside O57)", "HISS": 2.96, "TASK": 1.61, "r²SCAN": 1.52}, {"member": "in charge 0, 0.1 Å into the orthorhombic HfO₂ from interface 1, orthorhombic HfO₂(100) under amorphous SiO₂; in charge −2, 4.7 Å into the orthorhombic HfO₂ from interface 1, orthorhombic HfO₂(100) under amorphous SiO₂ (started beside O98)", "note": "In HSE06's charge +1 and 0 the added atom has displaced one of the stack's own, which leaves O98 or O243 as the interstitial. ", "HSE06": 2.66, "HISS": 3.26, "r²SCAN": 1.79}, {"member": "in charge 0, 0.1 Å into the orthorhombic HfO₂ from interface 1, orthorhombic HfO₂(100) under amorphous SiO₂; in charge −2, 0.6 Å into the amorphous SiO₂ from interface 1, orthorhombic HfO₂(100) under amorphous SiO₂ (started beside O121)", "HSE06": 2.17, "HISS": 2.8}, {"member": "in charge 0, 1.3 Å into the amorphous SiO₂ from interface 1, orthorhombic HfO₂(100) under amorphous SiO₂; in charge −2, 0.6 Å into the amorphous SiO₂ from interface 1, orthorhombic HfO₂(100) under amorphous SiO₂ (started beside O254)", "HSE06": 2.17, "HISS": 2.81}, {"member": "in charge 0, 1.2 Å into the amorphous SiO₂ from interface 1, orthorhombic HfO₂(100) under amorphous SiO₂; in charge −2, 1.0 Å into the amorphous SiO₂ from interface 1, orthorhombic HfO₂(100) under amorphous SiO₂ (started beside O145)", "note": "In HSE06 these atoms have left their sites in the clean stack, by up to 2.4 Å: in charge +2 and +1, O147. The energies and levels of such a charge include that rearrangement. In charge +2 the atoms ended in different forms in HSE06 and r²SCAN, so part of their difference is one of structure. In HSE06's charge +2 and +1 the added atom has pushed one of the stack's own over 2 Å away. The place given is the added atom's, and the trap may lie several Å from it. In HSE06's charge −2 the atoms that have moved or rebonded reach nearly or right across the cell, so that form may need its own periodic images. ", "HSE06": 2.49, "HISS": 3.1, "TASK": 1.98, "r²SCAN": 1.67}, {"member": "in charge 0, 4.8 Å into the amorphous SiO₂ from interface 1, orthorhombic HfO₂(100) under amorphous SiO₂; in charge −2, 2.3 Å into the amorphous SiO₂ from interface 2, orthorhombic HfO₂(100) over amorphous SiO₂ (started beside O149)", "note": "Its own record counts from the other face of orthorhombic HfO₂, whose edge differs by +0.06 eV in HSE06. In charge −1 the atoms ended in different forms in HSE06 and r²SCAN, so part of their difference is one of structure. In HSE06's charge 0, −1 and −2 the added atom has displaced one of the stack's own, which leaves O224 or O140 as the interstitial. ", "HSE06": 2.93, "HISS": 3.61, "TASK": 1.99, "r²SCAN": 2.05}]}, {"quantity": "the formation energy of charge −1, in eV, with atoms exchanged with their elements and the Fermi level at the valence edge of orthorhombic HfO₂", "methods_and_checks": ["Plane-wave PAW DFT, with waves that fade out about a cutoff of 510 eV and end at 561, the one k-point (¼, ¼, ¼) and 0.01 eV of Gaussian smearing. The meta-GGA r²SCAN and the screened hybrid HSE06 each relaxed all the atoms, at a fixed lattice. Each cell is a periodic stack of 200 to 350 atoms or so, and a charge's images are corrected for in a model of layered dielectrics. Each charge has the lowest form that a search found near that site with the charge kept at the defect. Where a level lies outside the stack's gap, one of its charges is only metastable, and may lie several eV over a form that gives its carrier to the bands. A layer's band edges are calculated apart, in the same functional on a k-mesh, and lined up by the potential at its inner atoms. They are the bulk material's, and lack a thin layer's confinement, though a monolayer's are those of the lone sheet. A crystal's have r²SCAN's shift from spin–orbit coupling, which nothing else has, and a glass's lie in the tails of its bands. Against 10 measured levels of dangling bonds at Si and SiC under SiO₂, HSE06 was 0.58 eV off on average (28% of the gap). That failed our check, as it did no better between like cases than predicting no change. On Si its +1/0 levels were on average 0.31 eV too low (28%), and its 0/−1 levels 0.13 eV too high (12%). On SiC those of a C adatom over a second-layer C, which may not be the measured centre, were 2.01 eV too high (62%). Against 46 measured levels of main-group defects in bulk crystals, placed in the middle of such stacks' channels, HSE06 gave a value for 43, and was 0.13 eV off on average (7% of the gap). That missed our marks, but beat predicting no change between like cases. Against 24 measured levels of transition metals placed likewise, HSE06 was 0.18 eV off on average (13% of the gap). That passed our check. Against 9 measured levels in insulators, which are less surely assigned, HSE06 gave a value for 7, and was 0.54 eV off on average (8% of the insulator's calculated gap), mostly too low. That missed our marks, but beat predicting no change between like cases. Against 36 measured valence offsets at insulators, HSE06 was 0.73 eV off on average (36% of their size), mostly too low. That missed our marks, but beat predicting no change between like cases. HSE06's isotropic hyperfine couplings were a median of 22% from 9 measured ones. That missed our marks, but beat predicting no change between like cases."], "members": [{"member": "5.8 Å into the orthorhombic HfO₂ from interface 2, orthorhombic HfO₂(100) over amorphous SiO₂ (started beside O57)", "HSE06": 4.61, "HISS": 5.29, "r²SCAN": 3.38}, {"member": "4.6 Å into the orthorhombic HfO₂ from interface 1, orthorhombic HfO₂(100) under amorphous SiO₂ (started beside O98)", "note": "In HSE06's charge +1 and 0 the added atom has displaced one of the stack's own, which leaves O98 or O243 as the interstitial. "}, {"member": "0.5 Å into the amorphous SiO₂ from interface 1, orthorhombic HfO₂(100) under amorphous SiO₂ (started beside O121)", "HSE06": 3.75, "HISS": 4.3, "r²SCAN": 2.59}, {"member": "0.5 Å into the amorphous SiO₂ from interface 1, orthorhombic HfO₂(100) under amorphous SiO₂ (started beside O233)", "HSE06": 3.75, "HISS": 4.3, "r²SCAN": 2.59}, {"member": "0.5 Å into the amorphous SiO₂ from interface 1, orthorhombic HfO₂(100) under amorphous SiO₂ (started beside O254)", "HSE06": 3.75, "HISS": 4.3, "r²SCAN": 2.59}, {"member": "2.2 Å into the amorphous SiO₂ from interface 1, orthorhombic HfO₂(100) under amorphous SiO₂ (started beside O145)", "note": "In HSE06 these atoms have left their sites in the clean stack, by up to 2.4 Å: in charge +2 and +1, O147. The energies and levels of such a charge include that rearrangement. In charge +2 the atoms ended in different forms in HSE06 and r²SCAN, so part of their difference is one of structure. In HSE06's charge +2 and +1 the added atom has pushed one of the stack's own over 2 Å away. The place given is the added atom's, and the trap may lie several Å from it. In HSE06's charge −2 the atoms that have moved or rebonded reach nearly or right across the cell, so that form may need its own periodic images. ", "HSE06": 3.68, "HISS": 4.19, "r²SCAN": 2.66}, {"member": "1.8 Å into the amorphous SiO₂ from interface 2, orthorhombic HfO₂(100) over amorphous SiO₂ (started beside O149)", "note": "Its own record counts from the other face of orthorhombic HfO₂, whose edge differs by +0.06 eV in HSE06. In charge −1 the atoms ended in different forms in HSE06 and r²SCAN, so part of their difference is one of structure. In HSE06's charge 0, −1 and −2 the added atom has displaced one of the stack's own, which leaves O224 or O140 as the interstitial. ", "HSE06": 5.14, "HISS": 5.81, "r²SCAN": 4.06}]}, {"quantity": "the level −1/−2, in eV over the valence edge of orthorhombic HfO₂", "methods_and_checks": ["Plane-wave PAW DFT, with waves that fade out about a cutoff of 510 eV and end at 561, the one k-point (¼, ¼, ¼) and 0.01 eV of Gaussian smearing. The meta-GGA r²SCAN and the screened hybrid HSE06 each relaxed all the atoms, at a fixed lattice. Each cell is a periodic stack of 200 to 350 atoms or so, and a charge's images are corrected for in a model of layered dielectrics. Each charge has the lowest form that a search found near that site with the charge kept at the defect. Where a level lies outside the stack's gap, one of its charges is only metastable, and may lie several eV over a form that gives its carrier to the bands. A layer's band edges are calculated apart, in the same functional on a k-mesh, and lined up by the potential at its inner atoms. They are the bulk material's, and lack a thin layer's confinement, though a monolayer's are those of the lone sheet. A crystal's have r²SCAN's shift from spin–orbit coupling, which nothing else has, and a glass's lie in the tails of its bands. Against 10 measured levels of dangling bonds at Si and SiC under SiO₂, HSE06 was 0.58 eV off on average (28% of the gap). That failed our check, as it did no better between like cases than predicting no change. On Si its +1/0 levels were on average 0.31 eV too low (28%), and its 0/−1 levels 0.13 eV too high (12%). On SiC those of a C adatom over a second-layer C, which may not be the measured centre, were 2.01 eV too high (62%). Against 46 measured levels of main-group defects in bulk crystals, placed in the middle of such stacks' channels, HSE06 gave a value for 43, and was 0.13 eV off on average (7% of the gap). That missed our marks, but beat predicting no change between like cases. Against 24 measured levels of transition metals placed likewise, HSE06 was 0.18 eV off on average (13% of the gap). That passed our check. Against 9 measured levels in insulators, which are less surely assigned, HSE06 gave a value for 7, and was 0.54 eV off on average (8% of the insulator's calculated gap), mostly too low. That missed our marks, but beat predicting no change between like cases. Against 36 measured valence offsets at insulators, HSE06 was 0.73 eV off on average (36% of their size), mostly too low. That missed our marks, but beat predicting no change between like cases. HSE06's isotropic hyperfine couplings were a median of 22% from 9 measured ones. That missed our marks, but beat predicting no change between like cases."], "members": [{"member": "in charge −1, 5.8 Å into the orthorhombic HfO₂ from interface 2, orthorhombic HfO₂(100) over amorphous SiO₂; in charge −2, 5.9 Å into the orthorhombic HfO₂ from interface 2, orthorhombic HfO₂(100) over amorphous SiO₂ (started beside O57)", "note": "In HSE06 these two charges are never the lowest together.", "HSE06": 1.83, "HISS": 2.33, "TASK": 1.18, "r²SCAN": 1.16}, {"member": "in charge −1, 4.6 Å into the orthorhombic HfO₂ from interface 1, orthorhombic HfO₂(100) under amorphous SiO₂; in charge −2, 4.7 Å into the orthorhombic HfO₂ from interface 1, orthorhombic HfO₂(100) under amorphous SiO₂ (started beside O98)", "note": "In HSE06 these two charges are never the lowest together. In HSE06's charge +1 and 0 the added atom has displaced one of the stack's own, which leaves O98 or O243 as the interstitial. ", "HSE06": 1.88, "HISS": 2.39, "r²SCAN": 1.21}, {"member": "in charge −1, 0.5 Å into the amorphous SiO₂ from interface 1, orthorhombic HfO₂(100) under amorphous SiO₂; in charge −2, 0.6 Å into the amorphous SiO₂ from interface 1, orthorhombic HfO₂(100) under amorphous SiO₂ (started beside O121)", "note": "In HSE06 these two charges are never the lowest together.", "HSE06": 1.53, "HISS": 2.17, "TASK": 0.6, "r²SCAN": 0.81}, {"member": "in charge −1, 0.5 Å into the amorphous SiO₂ from interface 1, orthorhombic HfO₂(100) under amorphous SiO₂; in charge −2, 0.6 Å into the amorphous SiO₂ from interface 1, orthorhombic HfO₂(100) under amorphous SiO₂ (started beside O233)", "note": "In HSE06 these two charges are never the lowest together.", "HSE06": 1.54, "HISS": 2.17, "TASK": 0.61, "r²SCAN": 0.81}, {"member": "in charge −1, 0.5 Å into the amorphous SiO₂ from interface 1, orthorhombic HfO₂(100) under amorphous SiO₂; in charge −2, 0.6 Å into the amorphous SiO₂ from interface 1, orthorhombic HfO₂(100) under amorphous SiO₂ (started beside O254)", "note": "In HSE06 these two charges are never the lowest together.", "HSE06": 1.54, "HISS": 2.17, "TASK": 0.6, "r²SCAN": 0.81}, {"member": "in charge −1, 2.2 Å into the amorphous SiO₂ from interface 1, orthorhombic HfO₂(100) under amorphous SiO₂; in charge −2, 1.0 Å into the amorphous SiO₂ from interface 1, orthorhombic HfO₂(100) under amorphous SiO₂ (started beside O145)", "note": "In HSE06 these two charges are never the lowest together. In HSE06 these atoms have left their sites in the clean stack, by up to 2.4 Å: in charge +2 and +1, O147. The energies and levels of such a charge include that rearrangement. In charge +2 the atoms ended in different forms in HSE06 and r²SCAN, so part of their difference is one of structure. In HSE06's charge +2 and +1 the added atom has pushed one of the stack's own over 2 Å away. The place given is the added atom's, and the trap may lie several Å from it. In HSE06's charge −2 the atoms that have moved or rebonded reach nearly or right across the cell, so that form may need its own periodic images. ", "HSE06": 2.25, "HISS": 2.94, "TASK": 2.16, "r²SCAN": 1.5}, {"member": "in charge −1, 1.8 Å into the amorphous SiO₂ from interface 2, orthorhombic HfO₂(100) over amorphous SiO₂; in charge −2, 2.3 Å into the amorphous SiO₂ from interface 2, orthorhombic HfO₂(100) over amorphous SiO₂ (started beside O149)", "note": "In HSE06 these two charges are never the lowest together. Its own record counts from the other face of orthorhombic HfO₂, whose edge differs by +0.06 eV in HSE06. In charge −1 the atoms ended in different forms in HSE06 and r²SCAN, so part of their difference is one of structure. In HSE06's charge 0, −1 and −2 the added atom has displaced one of the stack's own, which leaves O224 or O140 as the interstitial. ", "HSE06": 2.6, "HISS": 3.29, "TASK": 1.77, "r²SCAN": 1.83}]}, {"quantity": "the formation energy of charge −2, in eV, with atoms exchanged with their elements and the Fermi level at the valence edge of orthorhombic HfO₂", "methods_and_checks": ["Plane-wave PAW DFT, with waves that fade out about a cutoff of 510 eV and end at 561, the one k-point (¼, ¼, ¼) and 0.01 eV of Gaussian smearing. The meta-GGA r²SCAN and the screened hybrid HSE06 each relaxed all the atoms, at a fixed lattice. Each cell is a periodic stack of 200 to 350 atoms or so, and a charge's images are corrected for in a model of layered dielectrics. Each charge has the lowest form that a search found near that site with the charge kept at the defect. Where a level lies outside the stack's gap, one of its charges is only metastable, and may lie several eV over a form that gives its carrier to the bands. A layer's band edges are calculated apart, in the same functional on a k-mesh, and lined up by the potential at its inner atoms. They are the bulk material's, and lack a thin layer's confinement, though a monolayer's are those of the lone sheet. A crystal's have r²SCAN's shift from spin–orbit coupling, which nothing else has, and a glass's lie in the tails of its bands. Against 10 measured levels of dangling bonds at Si and SiC under SiO₂, HSE06 was 0.58 eV off on average (28% of the gap). That failed our check, as it did no better between like cases than predicting no change. On Si its +1/0 levels were on average 0.31 eV too low (28%), and its 0/−1 levels 0.13 eV too high (12%). On SiC those of a C adatom over a second-layer C, which may not be the measured centre, were 2.01 eV too high (62%). Against 46 measured levels of main-group defects in bulk crystals, placed in the middle of such stacks' channels, HSE06 gave a value for 43, and was 0.13 eV off on average (7% of the gap). That missed our marks, but beat predicting no change between like cases. Against 24 measured levels of transition metals placed likewise, HSE06 was 0.18 eV off on average (13% of the gap). That passed our check. Against 9 measured levels in insulators, which are less surely assigned, HSE06 gave a value for 7, and was 0.54 eV off on average (8% of the insulator's calculated gap), mostly too low. That missed our marks, but beat predicting no change between like cases. Against 36 measured valence offsets at insulators, HSE06 was 0.73 eV off on average (36% of their size), mostly too low. That missed our marks, but beat predicting no change between like cases. HSE06's isotropic hyperfine couplings were a median of 22% from 9 measured ones. That missed our marks, but beat predicting no change between like cases."], "members": [{"member": "5.9 Å into the orthorhombic HfO₂ from interface 2, orthorhombic HfO₂(100) over amorphous SiO₂ (started beside O57)", "HSE06": 6.44, "HISS": 7.62, "r²SCAN": 4.55}, {"member": "4.7 Å into the orthorhombic HfO₂ from interface 1, orthorhombic HfO₂(100) under amorphous SiO₂ (started beside O98)", "note": "In HSE06's charge +1 and 0 the added atom has displaced one of the stack's own, which leaves O98 or O243 as the interstitial. "}, {"member": "0.6 Å into the amorphous SiO₂ from interface 1, orthorhombic HfO₂(100) under amorphous SiO₂ (started beside O121)", "HSE06": 5.28, "HISS": 6.46, "r²SCAN": 3.4}, {"member": "0.6 Å into the amorphous SiO₂ from interface 1, orthorhombic HfO₂(100) under amorphous SiO₂ (started beside O233)", "HSE06": 5.29, "HISS": 6.47, "r²SCAN": 3.4}, {"member": "0.6 Å into the amorphous SiO₂ from interface 1, orthorhombic HfO₂(100) under amorphous SiO₂ (started beside O254)", "HSE06": 5.28, "HISS": 6.46, "r²SCAN": 3.4}, {"member": "1.0 Å into the amorphous SiO₂ from interface 1, orthorhombic HfO₂(100) under amorphous SiO₂ (started beside O145)", "note": "In HSE06 these atoms have left their sites in the clean stack, by up to 2.4 Å: in charge +2 and +1, O147. The energies and levels of such a charge include that rearrangement. In charge +2 the atoms ended in different forms in HSE06 and r²SCAN, so part of their difference is one of structure. In HSE06's charge +2 and +1 the added atom has pushed one of the stack's own over 2 Å away. The place given is the added atom's, and the trap may lie several Å from it. In HSE06's charge −2 the atoms that have moved or rebonded reach nearly or right across the cell, so that form may need its own periodic images. ", "HSE06": 5.93, "HISS": 7.13, "r²SCAN": 4.16}, {"member": "2.3 Å into the amorphous SiO₂ from interface 2, orthorhombic HfO₂(100) over amorphous SiO₂ (started beside O149)", "note": "Its own record counts from the other face of orthorhombic HfO₂, whose edge differs by +0.06 eV in HSE06. In charge −1 the atoms ended in different forms in HSE06 and r²SCAN, so part of their difference is one of structure. In HSE06's charge 0, −1 and −2 the added atom has displaced one of the stack's own, which leaves O224 or O140 as the interstitial. ", "HSE06": 7.74, "HISS": 9.1, "r²SCAN": 5.89}]}, {"quantity": "the level +1/0, in eV over the valence edge of orthorhombic HfO₂", "methods_and_checks": ["Plane-wave PAW DFT, with waves that fade out about a cutoff of 510 eV and end at 561, the one k-point (¼, ¼, ¼) and 0.01 eV of Gaussian smearing. The meta-GGA r²SCAN and the screened hybrid HSE06 each relaxed all the atoms, at a fixed lattice. Each cell is a periodic stack of 200 to 350 atoms or so, and a charge's images are corrected for in a model of layered dielectrics. Each charge has the lowest form that a search found near that site with the charge kept at the defect. Where a level lies outside the stack's gap, one of its charges is only metastable, and may lie several eV over a form that gives its carrier to the bands. A layer's band edges are calculated apart, in the same functional on a k-mesh, and lined up by the potential at its inner atoms. They are the bulk material's, and lack a thin layer's confinement, though a monolayer's are those of the lone sheet. A crystal's have r²SCAN's shift from spin–orbit coupling, which nothing else has, and a glass's lie in the tails of its bands. Against 10 measured levels of dangling bonds at Si and SiC under SiO₂, HSE06 was 0.58 eV off on average (28% of the gap). That failed our check, as it did no better between like cases than predicting no change. On Si its +1/0 levels were on average 0.31 eV too low (28%), and its 0/−1 levels 0.13 eV too high (12%). On SiC those of a C adatom over a second-layer C, which may not be the measured centre, were 2.01 eV too high (62%). Against 46 measured levels of main-group defects in bulk crystals, placed in the middle of such stacks' channels, HSE06 gave a value for 43, and was 0.13 eV off on average (7% of the gap). That missed our marks, but beat predicting no change between like cases. Against 24 measured levels of transition metals placed likewise, HSE06 was 0.18 eV off on average (13% of the gap). That passed our check. Against 9 measured levels in insulators, which are less surely assigned, HSE06 gave a value for 7, and was 0.54 eV off on average (8% of the insulator's calculated gap), mostly too low. That missed our marks, but beat predicting no change between like cases. Against 36 measured valence offsets at insulators, HSE06 was 0.73 eV off on average (36% of their size), mostly too low. That missed our marks, but beat predicting no change between like cases. HSE06's isotropic hyperfine couplings were a median of 22% from 9 measured ones. That missed our marks, but beat predicting no change between like cases."], "members": [{"member": "in charge +1, 0.1 Å into the amorphous SiO₂ from interface 1, orthorhombic HfO₂(100) under amorphous SiO₂; in charge 0, 0.1 Å into the orthorhombic HfO₂ from interface 1, orthorhombic HfO₂(100) under amorphous SiO₂ (started beside O98)", "note": "In HSE06's charge +1 and 0 the added atom has displaced one of the stack's own, which leaves O98 or O243 as the interstitial. ", "HSE06": 1.65, "HISS": 2.27, "r²SCAN": 0.82}, {"member": "in charge +1, 0.5 Å into the amorphous SiO₂ from interface 1, orthorhombic HfO₂(100) under amorphous SiO₂; in charge 0, 0.1 Å into the orthorhombic HfO₂ from interface 1, orthorhombic HfO₂(100) under amorphous SiO₂ (started beside O121)", "HSE06": 1.75, "HISS": 2.29, "TASK": 1.38, "r²SCAN": 1.0}, {"member": "in charge +1, 0.5 Å into the amorphous SiO₂ from interface 1, orthorhombic HfO₂(100) under amorphous SiO₂; in charge 0, 0.5 Å into the amorphous SiO₂ from interface 1, orthorhombic HfO₂(100) under amorphous SiO₂ (started beside O233)", "note": "In HSE06 these two charges are never the lowest together.", "HSE06": 2.09, "HISS": 2.68, "TASK": 1.37, "r²SCAN": 1.26}, {"member": "in charge +1, 3.4 Å into the amorphous SiO₂ from interface 1, orthorhombic HfO₂(100) under amorphous SiO₂; in charge 0, 1.2 Å into the amorphous SiO₂ from interface 1, orthorhombic HfO₂(100) under amorphous SiO₂ (started beside O145)", "note": "In HSE06 these atoms have left their sites in the clean stack, by up to 2.4 Å: in charge +2 and +1, O147. The energies and levels of such a charge include that rearrangement. In charge +2 the atoms ended in different forms in HSE06 and r²SCAN, so part of their difference is one of structure. In HSE06's charge +2 and +1 the added atom has pushed one of the stack's own over 2 Å away. The place given is the added atom's, and the trap may lie several Å from it. In HSE06's charge −2 the atoms that have moved or rebonded reach nearly or right across the cell, so that form may need its own periodic images. ", "HSE06": 1.79, "HISS": 2.31, "TASK": 1.58, "r²SCAN": 0.91}]}, {"quantity": "the formation energy of charge +1, in eV, with atoms exchanged with their elements and the Fermi level at the valence edge of orthorhombic HfO₂", "methods_and_checks": ["Plane-wave PAW DFT, with waves that fade out about a cutoff of 510 eV and end at 561, the one k-point (¼, ¼, ¼) and 0.01 eV of Gaussian smearing. The meta-GGA r²SCAN and the screened hybrid HSE06 each relaxed all the atoms, at a fixed lattice. Each cell is a periodic stack of 200 to 350 atoms or so, and a charge's images are corrected for in a model of layered dielectrics. Each charge has the lowest form that a search found near that site with the charge kept at the defect. Where a level lies outside the stack's gap, one of its charges is only metastable, and may lie several eV over a form that gives its carrier to the bands. A layer's band edges are calculated apart, in the same functional on a k-mesh, and lined up by the potential at its inner atoms. They are the bulk material's, and lack a thin layer's confinement, though a monolayer's are those of the lone sheet. A crystal's have r²SCAN's shift from spin–orbit coupling, which nothing else has, and a glass's lie in the tails of its bands. Against 10 measured levels of dangling bonds at Si and SiC under SiO₂, HSE06 was 0.58 eV off on average (28% of the gap). That failed our check, as it did no better between like cases than predicting no change. On Si its +1/0 levels were on average 0.31 eV too low (28%), and its 0/−1 levels 0.13 eV too high (12%). On SiC those of a C adatom over a second-layer C, which may not be the measured centre, were 2.01 eV too high (62%). Against 46 measured levels of main-group defects in bulk crystals, placed in the middle of such stacks' channels, HSE06 gave a value for 43, and was 0.13 eV off on average (7% of the gap). That missed our marks, but beat predicting no change between like cases. Against 24 measured levels of transition metals placed likewise, HSE06 was 0.18 eV off on average (13% of the gap). That passed our check. Against 9 measured levels in insulators, which are less surely assigned, HSE06 gave a value for 7, and was 0.54 eV off on average (8% of the insulator's calculated gap), mostly too low. That missed our marks, but beat predicting no change between like cases. Against 36 measured valence offsets at insulators, HSE06 was 0.73 eV off on average (36% of their size), mostly too low. That missed our marks, but beat predicting no change between like cases. HSE06's isotropic hyperfine couplings were a median of 22% from 9 measured ones. That missed our marks, but beat predicting no change between like cases."], "members": [{"member": "0.1 Å into the amorphous SiO₂ from interface 1, orthorhombic HfO₂(100) under amorphous SiO₂ (started beside O98)", "note": "In HSE06's charge +1 and 0 the added atom has displaced one of the stack's own, which leaves O98 or O243 as the interstitial. "}, {"member": "0.5 Å into the amorphous SiO₂ from interface 1, orthorhombic HfO₂(100) under amorphous SiO₂ (started beside O233)", "HSE06": -0.81, "HISS": -1.44}, {"member": "0.5 Å into the amorphous SiO₂ from interface 1, orthorhombic HfO₂(100) under amorphous SiO₂ (started beside O121)", "HSE06": -0.81, "HISS": -1.44}, {"member": "3.4 Å into the amorphous SiO₂ from interface 1, orthorhombic HfO₂(100) under amorphous SiO₂ (started beside O145)", "note": "In HSE06 these atoms have left their sites in the clean stack, by up to 2.4 Å: in charge +2 and +1, O147. The energies and levels of such a charge include that rearrangement. In charge +2 the atoms ended in different forms in HSE06 and r²SCAN, so part of their difference is one of structure. In HSE06's charge +2 and +1 the added atom has pushed one of the stack's own over 2 Å away. The place given is the added atom's, and the trap may lie several Å from it. In HSE06's charge −2 the atoms that have moved or rebonded reach nearly or right across the cell, so that form may need its own periodic images. ", "HSE06": -0.84, "HISS": -1.39, "r²SCAN": -0.08}]}]}